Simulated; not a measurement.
{"formula": "Cs3HBr2", "space_group": "P-3m1", "property": "band gap", "method": {"name": "HSE06, without phonons or spin–orbit coupling, but for the values that name the coupling", "program": "dft"}, "values": {"band_gap_eV": 4.08, "gap_type": "indirect", "valence_top_at": "H", "conduction_bottom_at": "A", "least_direct_gap_eV": 4.3, "least_direct_gap_at": "A", "band_gap_with_spin_orbit_eV": 4.08}, "structure": {"cell": {"a": 4.887, "c": 12.08}, "sites": [["Cs", "1a", 0, 0, 0], ["Cs", "2d", "1/3", "2/3", 0.3647], ["H", "1b", 0, 0, 0.5], ["Br", "2d", "1/3", "2/3", 0.8174]], "relaxed_in": "r²SCAN+rVV10", "starting_structure": "a calculated one from the Open Quantum Materials Database"}, "ground_state": {"method": "r²SCAN+rVV10", "program": "dft", "energy_above_hull_meV_per_atom": 44, "band_gap_eV": 3.39, "magnetic_order": "none"}, "notes_on_the_results": {"notes": ["Spin–orbit coupling doesn't change the gap in r²SCAN on this structure, and so is taken not to change HSE06's."], "on_the_method": {"known_error": "In our tests on ten ionic halides to which it gave 4 to 6 eV, HSE06 was 1.1 to 2.6 eV narrower than the measured band gap."}}, "run_times": {"this_property": ["HSE06 single point with band energies (6 atoms, 36 k-points, bands at 4 k-points): 10 s on 16 vCPUs (Intel Xeon).", "r²SCAN single point, 2 runs (6 atoms): 3 s (50 k-points) and 8 s (192 k-points) on 4 vCPUs.", "r²SCAN single point with band energies, 2 runs (6 atoms, 50 k-points): 7 s (bands at 53 k-points) and 7 s (bands at 27 k-points) on 4 vCPUs (Intel Xeon).", "r²SCAN+SOC single point with band energies (6 atoms, 50 k-points, with a search for the band edges over many further k-points): 7 s on 16 vCPUs (Intel Xeon).", "Together these used 6.2 vCPU-minutes.", "Of these, the runs added for a study of the band edges with spin–orbit coupling (methods run: r²SCAN, r²SCAN+SOC) used 3.5 vCPU-minutes.", "A calculation may also rest on runs that weren't added for it."]}}